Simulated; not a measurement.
{"formula": "MgNi2In2", "space_group": "P-3m1", "property": "electric field gradients and quadrupole couplings", "method": {"name": "r²SCAN", "program": "our DFT code", "known_error": "In our tests on 74 crystals, 83 quadrupole couplings of various elements lay typically 10% from the measured ones, and within 25% four times in five, though small ones can be far off."}, "notes": ["The gradients are for atoms at rest. Vzz is the tensor's principal value of largest size. A coupling is the size of eQVzz/h, for the isotope's tabulated quadrupole moment Q (Stone, IAEA, INDC(NDS)-0833, 2021).", "Spin–orbit coupling is left out, which can move the gradients at and beside In. In our tests it moved some heavy elements' by next to nothing, and Bi's in Bi₂Se₃ by over half.", "The gradient at Ni is less sure than the known error says. In our repeats of gradients over 0.3 × 10²¹ V/m² that passed our other checks, our DFT code's and VASP's sizes differed by over a quarter at 17 of 48 sites of Ni and 12 of 44 of Ir, against 4% of all others."], "caution": "Some of these results are doubtful; see the notes after them.", "values": {"sites": {"Mg": {"Vzz_1e21_V_per_m2": 2.57, "asymmetry": 0.0, "isotope": "25Mg", "quadrupole_coupling_size_MHz": 12.4, "highest_NQR_line_MHz": 3.71}, "Ni": {"Vzz_1e21_V_per_m2": 0.18, "asymmetry": 0.0, "isotope": "61Ni", "quadrupole_coupling_size_MHz": 0.72, "highest_NQR_line_MHz": 0.36}, "In": {"Vzz_1e21_V_per_m2": -12.9, "asymmetry": 0.0, "Vzz_axis": "along c (towards a neighbouring Ni)", "isotope": "115In", "quadrupole_coupling_size_MHz": 241, "highest_NQR_line_MHz": 40.2}}}, "structure": {"cell": {"a": 4.34, "c": 5.229}, "sites": [["Mg", "1a", 0, 0, 0], ["Ni", "2d", "1/3", "2/3", 0.1436], ["In", "2d", "1/3", "2/3", 0.6535]], "relaxed_in": "r²SCAN", "starting_structure": "a guess, made by putting other elements into another crystal's structure, and relaxing or resizing it with learned potentials"}, "ground_state": {"method": "r²SCAN", "program": "our DFT code", "energy_above_hull_meV_per_atom": 4, "magnetic_order": "none"}, "notes_on_the_results": {"notes": ["By Löwdin's projections, In's p orbital along the axis of Vzz holds 0.98 electrons, and the two across it 0.79 each on average. These counts move charge from anions to cations, so they compare only between sites with like neighbours, and to about 0.03 electron. In our tests an imbalance of under 0.2 electron followed the gradient poorly.", "At Mg and Ni, a coarser mesh of k-points may change the gradient by up to a quarter, or by 0.04 × 10²¹ V/m² where it is small.", "The remaining notes are on the crystal's structure and ground state.", "Learned potentials relaxed some other structures of this formula and put them higher, and DFT didn't calculate them, so one may still be lower."]}, "run_times": {"this_property": ["Our DFT code, r²SCAN single point with electric field gradients (5 atoms, 5,808 k-points): 11 s on 16 vCPUs (AMD EPYC).", "Our DFT code, r²SCAN single point with electric field gradients (5 atoms, 2,304 k-points): 18 s on 4 vCPUs (AMD EPYC).", "Our DFT code, r²SCAN single point (5 atoms, 1,152 k-points): 15 s on 4 vCPUs (AMD EPYC).", "Together these used 5.1 vCPU-minutes."]}}